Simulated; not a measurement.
{"formula": "Gd", "space_group": "P6_3/mmc", "property": "the elastic constants, and the bulk, shear and Young's moduli", "method": {"name": "small strains, starting from the crystal as relaxed in PBEsol", "program": "our DFT code", "run_in": "PBEsol", "as_run": ["Our DFT code strained the relaxed crystal, in PBEsol."], "in_general": "The cell is strained slightly along each independent direction, its atoms are relaxed, and the elastic constants are read from the stresses, in the ground state's own method and magnetic order. The moduli are Hill's means for a dense polycrystal at 0 K. They say how a perfect crystal gives at first, and nothing of when it yields or breaks. Our DFT code, VASP or ABINIT gives the forces and stresses, and our own scripts fit the constants to them. Outside our DFT code they also relax the atoms, and they correct VASP's stress for its cutoff."}, "notes": ["Our DFT code strained the relaxed crystal, in PBEsol."], "structure": {"cell": {"a": 3.539, "c": 5.651}, "sites": [["Gd", "2c", "1/3", "2/3", 0.25]], "relaxed_in": "PBEsol", "starting_structure": "a measured one from the Crystallography Open Database"}, "values": {"bulk_modulus_in_GPa": 38, "shear_modulus_in_GPa": 24, "Young's_modulus_in_GPa": 59}, "notes_on_the_results": {"notes": ["Elastic constants in GPa (atoms relaxed under strains of about 2%, x along a and y in the plane of a and b): C₁₁ = 74.3, C₁₂ = 25.2, C₁₃ = 16.3, C₃₃ = 75.7, C₄₄ = 20.7.", "A polycrystal, by Hill's mean: bulk modulus 37.7 GPa, shear modulus 24.0 GPa, Young's modulus 59.5 GPa, Poisson's ratio 0.24."]}, "run_times": {"this_calculation": ["Our DFT code, PBEsol relaxation in a fixed cell for the elastic constants, 5 runs (2 atoms, 7,935 k-points, spin-polarised): from 12 s (1 step) to 3.4 min (3 steps) on 16 vCPUs, summing to 6.8 min."]}}